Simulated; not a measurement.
{"formula": "MoMn3Ni12", "space_group": "P4/mmm", "property": "relaxed structure and formation energy", "method": {"name": "r²SCAN", "program": "dft", "known_error": "On magnetic metals in our tests, it missed measured formation enthalpies by 0.08 eV per atom and volumes by 2% on average. Its competing phases and elements may have used any of our builds. Put on one zero, their energies agreed within 0.13 meV per atom in nine of ten, but about one magnetic run in fifty ended in another state."}, "notes": ["A learned potential took the relaxation's first steps, and DFT finished it. No distortion of lower symmetry was looked for, except any that an order of spins or orbitals brings, so the crystal may be unstable against one.", "The hull is built from a list of measured and predicted phases of these elements, in the same method. Most of those were relaxed by a learned potential and then loosely by DFT, which in a few left the potential's cell as it was.", "In our tests the cohesive energies of 22 transition metals missed by 0.4 eV per atom on average, and a compound carries its elements' errors in proportion.", "The states at the Fermi level are averaged over about 0.1 eV.", "A label such as Mn1 counts that element's sites, in the structure's order.", "The formation energy is relative to bcc Mo, antiferromagnetic δ-Mn (lower in r²SCAN than its usual form) and ferromagnetic fcc Ni.", "Our list of phases has no other structure of this formula, so none was compared.", "r²SCAN can give a metal moments that are too large, or that the real one lacks, and can choose the wrong order."], "caution": "Some of these results are doubtful; see the notes after them.", "values": {"formation_energy_eV_per_atom": -0.149, "energy_above_hull_meV_per_atom": 17, "cohesive_energy_eV_per_atom": 4.6, "band_gap_eV": 0.0, "states_at_fermi_level_per_eV_per_atom": 0.53, "unenhanced_sommerfeld_coefficient_mJ_per_K2_per_mol_of_atoms": 1.24, "density_g_per_cm3": 8.86, "volume_Å3_per_atom": 11.3, "magnetic_order": "antiferromagnetic", "kind_of_order_is_decided_in_this_method": false, "net_moment_μB_per_formula_unit": 0.0, "dimensions_of_bonding": 3, "is_polar": false, "nearest_neighbours_Å": {"Mn–Ni": 2.49, "Ni–Ni": 2.51, "Mo–Ni": 2.52}, "neighbours": {"Mo": "12 Ni at 2.52 Å [cuboctahedron]", "Mn1 and Mn2": "12 Ni at 2.49 to 2.56 Å [cuboctahedron]", "Ni1": "4 Mo at 2.52 Å and 8 Ni at 2.52 Å [cuboctahedron]", "Ni2, Ni3 and Ni5": "8 Ni at 2.51 to 2.53 Å and 4 Mn at 2.49 to 2.52 Å [cuboctahedron]", "Ni4": "8 Ni at 2.52 Å, 2 Mo at 2.52 Å and 2 Mn at 2.56 Å [cuboctahedron]"}, "shortest_distances_of_other_pairs_Å": {"Mn–Mn": 3.5, "Mo–Mo": 3.56, "Mo–Mn": 3.63}, "lowest_mixture_of_other_formulas": [{"formula": "MnNi3", "space_group": "Pm-3m", "share_of_atoms": 0.75, "formation_energy_eV_per_atom": -0.203, "structure_is_from": "the Materials Project"}, {"formula": "MoNi3", "space_group": "Pmmn", "share_of_atoms": 0.25, "formation_energy_eV_per_atom": -0.054, "structure_is_from": "the Materials Project"}], "energy_above_that_mixture_meV_per_atom": 17}, "structure": {"cell": {"a": 3.561, "c": 14.261}, "sites": [["Mo", "1a", 0, 0, 0], ["Mn", "1b", 0, 0, 0.5], ["Mn", "2g", 0, 0, 0.2544], ["Ni", "1c", 0.5, 0.5, 0], ["Ni", "1d", 0.5, 0.5, 0.5], ["Ni", "2h", 0.5, 0.5, 0.2499], ["Ni", "4i", 0, 0.5, 0.1253], ["Ni", "4i", 0, 0.5, 0.3762]], "relaxed_in": "r²SCAN", "before_relaxation": {"source": "a calculated one from the Alexandria database", "space_group": "P4/mmm", "cell": {"a": 3.586, "c": 14.367}, "sites": [["Mo", "1a", 0, 0, 0], ["Mn", "1b", 0, 0, 0.5], ["Mn", "2g", 0, 0, 0.2548], ["Ni", "1c", 0.5, 0.5, 0], ["Ni", "1d", 0.5, 0.5, 0.5], ["Ni", "2h", 0.5, 0.5, 0.2503], ["Ni", "4i", 0, 0.5, 0.1252], ["Ni", "4i", 0, 0.5, 0.3762]]}}, "notes_on_the_results": {"notes": ["The relaxed crystal is itself among the listed phases, one from Alexandria.", "The magnetic order is undecided, since the lowest states are too close to rank with confidence."]}, "run_times": {"relaxation_and_ground_state": ["The learned potential PET-OMat, first guess at the structure, which DFT may not use (16 atoms): 6 s on 4 vCPUs (Intel Xeon).", "r²SCAN single point, 7 runs (spin-polarised): from 10 s (16 atoms, 50 k-points) to 4.7 min (32 atoms, 128 k-points, light settings) on 4 vCPUs, summing to 17 min.", "r²SCAN single point, 2 runs (spin-polarised): 32 s (16 atoms, 1,176 k-points) and 86 s (32 atoms, 128 k-points, light settings) on 16 vCPUs.", "r²SCAN single point (64 atoms, 64 k-points, spin-polarised, light settings): 6 s on one H100 GPU.", "r²SCAN relaxation (16 atoms, 256 k-points, spin-polarised, 4 steps): 17 s on 16 vCPUs (AMD EPYC).", "r²SCAN single point, with its SCF unconverged (16 atoms, 196 k-points, spin-polarised, light settings): 2.4 min on 4 vCPUs (AMD EPYC).", "r²SCAN single point (16 atoms, 196 k-points, spin-polarised, light settings): 2.0 min on 16 vCPUs (AMD EPYC).", "r²SCAN single point, 4 runs (16 atoms, spin-polarised, light settings): from 17 s to 29 s (both of those: 196 k-points) on 4 vCPUs (AMD EPYC), summing to 85 s.", "r²SCAN single point, 7 runs (32 atoms, spin-polarised): from 18 s (98 k-points, light settings) to 2.4 min (676 k-points) on 16 vCPUs (AMD EPYC), summing to 5.0 min.", "r²SCAN single point with band energies (32 atoms, 676 k-points, bands at 96 k-points, spin-polarised): 2.3 min on 16 vCPUs (AMD EPYC).", "Together these used 4.5 vCPU-hours and 6 s of an H100."]}}